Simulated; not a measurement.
{"formula": "Cd2OSe", "space_group": "Pnma", "property": "orbital make-up of the electronic states", "method": {"name": "r²SCAN, with Löwdin's projections of the states", "program": "our DFT code", "known_error": "In our tests on 61 crystals, our DFT code and VASP agreed within 0.05 eV on a centre and 1 point on a share nine times in ten, but another choice of orbitals often changes a share by 10 to 60% of itself, and typically moves a centre by 0.1 eV, or by 0.3 for an early metal's d and 0.7 for a metal's p."}, "notes": ["Our DFT code projects the states on free atoms' orbitals, made orthogonal by Löwdin's method, and our own script averages over energy, so counts and shares are approximate.", "A shell's centre is the mean energy of the middle 80% of its filled states, over all its element's atoms, and its marks are the means around their 10% and 90% points. Its count includes its share of the bonds, so a formally empty shell has one too.", "What a shell has below the lowest energy that is counted, as in the 2s bands of N, O and F, is left out, so its count can be short.", "In our tests against measurement (in arXiv:1505.05245 and arXiv:2007.11150), r²SCAN put the d states of Zn and Cd 1.6 to 3.2 eV too high.", "Energies are from the Fermi level, and states are counted down to −12 eV, or −17 for Cd 4d. A shell may have gaps between its marks, so its centre is a mean and needn't be a level. Weight in a distant band can pull a mark far out, and the centre too.", "Densities of states are of both spins, and are converged to about 5%, except beside narrow peaks and in dips. Those at the Fermi level are averaged over about 0.1 eV, so beside a steep edge they take in its tail.", "The rest of the states lies in shells that aren't named, such as most elements' outer s, or in no orbital, as between the atoms. Most metals' empty p shells aren't projected on, so their neighbours' counts and shares take in part of that weight.", "These states are calculated without spin–orbit coupling, which would split Se 4p."], "caution": "Some of these results are doubtful; see the notes after them.", "values": {"filled_shells": {"Cd 4d": {"electrons_per_atom": 9.9, "centre_eV": -7.87, "lower_mark_eV": -8.3, "upper_mark_eV": -7.1}, "O 2p": {"electrons_per_atom": 5.3, "centre_eV": -2.84, "lower_mark_eV": -6.1, "upper_mark_eV": -1.3}, "Se 4p": {"electrons_per_atom": 5.2, "centre_eV": -2.14, "lower_mark_eV": -5.0, "upper_mark_eV": -0.7}}, "states_at_the_fermi_level_per_eV_per_atom": 0.006, "mean_states_per_eV_per_atom_in_ranges_from_the_fermi_level": {"−1.5 to 0 eV": 0.54, "−0.3 to 0 eV": 0.15, "0 to 0.3 eV": 0.001, "0 to 1.5 eV": 0.014}, "shares_at_the_fermi_level_percent": {"Se 4p": 87, "O 2p": 5, "Cd 4d": 5, "the rest": 2}, "states_at_the_fermi_level_per_eV_per_atom_of_its_element": {"Cd 4d": 0.001, "O 2p": 0.001, "Se 4p": 0.02}}, "structure": {"cell": {"a": 6.108, "b": 3.805, "c": 13.996}, "sites": [["Cd", "4c", 0.1328, 0.25, 0.1899], ["Cd", "4c", 0.2915, 0.25, 0.9127], ["O", "4c", 0.2764, 0.25, 0.3299], ["Se", "4c", 0.2359, 0.25, 0.5706]], "relaxed_in": "r²SCAN", "starting_structure": "a calculated one from the Open Quantum Materials Database"}, "ground_state": {"method": "r²SCAN", "program": "our DFT code", "energy_above_hull_meV_per_atom": 115, "magnetic_order": "none"}, "notes_on_the_results": {"notes": ["Averaged over about 0.1 eV, the curve that gives the ranges' means has 0.057 at its own Fermi level, so the figures at the Fermi level depend much on how the states are smeared and sampled.", "Within 1.5 eV of the Fermi level the density of states, per eV and atom and averaged over about 0.1 eV, is highest (1.03) at −1.10 eV. Unaveraged, it is under 0.002, as in a gap or a very light band, from about +0.04 to +0.29 eV.", "The remaining notes are on the crystal's structure and ground state.", "Another structure of this formula, one from Alexandria in space group I-42d, lies 31 meV per atom below the crystal.", "The ground state's bands, in r²SCAN, touch or overlap only slightly, and that functional can close a real gap."]}, "run_times": {"this_property": ["Our DFT code, r²SCAN single point with density of states (16 atoms, 162 k-points, 935-point k-mesh for the density of states): 45 s on 16 vCPUs (AMD EPYC)."]}}